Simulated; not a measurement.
{"formula": "BeO", "space_group": "P6_3mc", "property": "a dopant's or impurity's charge states, levels and formation energy", "of": {"defect": "Sc on Be's site"}, "series": ["Guests on Be's site in BeO (P6_3mc)", "Sc on Be's site in different crystals"], "results": {"r²SCAN": {"method": {"name": "r²SCAN supercell at one k-point, searched from several starting structures in PBEsol, corrected for its size, and set against HSE06's band edges, with the energies of the states that are stable or nearly so from a larger supercell of 224 atoms", "program": "VASP 6.6.1 for the supercells and the alignment of the band edges, and our DFT code for the host's permittivities, gap in HSE06 and competing phases, with our own scripts for the search, the relaxations and the size correction", "known_error": "As it's run here, 16 levels of single donors were 0.12 eV from measured ones on average, or 39% of their mean depth. It gave no value for 4 more, which may be the harder ones. The tests of the method as it's run here weren't blind: the calculation, and our rules for which values count, were refined after results on those cases had been seen, though nothing was fitted to them. With earlier builds and no larger supercell, a blind test missed our pass mark on 20 donors, whose depths were 0.15 eV from measured ones on average (75% of the mean depth). Formation energies were checked only for 8 interstitial 3d metals in Si, and were 0.43 eV (16%) from measured ones on average, and mostly too low.", "formation_energies": "They are VASP's, all lowered by 0.19 eV, which is our DFT code's difference from it on single points at a charge of +1, each with its own elements. That is because VASP's PAW files here are lighter."}, "values": {"host_band_gap_in_HSE06_eV": 9.56, "stable_charges": [1, 0, -1, -2, -3], "transition_levels": [{"charges": "+1/0", "above_valence_band_eV": 6.99, "below_conduction_band_eV": 2.58}, {"charges": "0/-1", "above_valence_band_eV": 8.53, "below_conduction_band_eV": 1.04}, {"charges": "-1/-2", "above_valence_band_eV": 8.8, "below_conduction_band_eV": 0.76}, {"charges": "-2/-3", "above_valence_band_eV": 9.03, "below_conduction_band_eV": 0.54}], "formation_energy_with_fermi_level_at_valence_band_top_eV": {"+1": -1.97, "0": 5.02, "-1": 13.55, "-2": 22.35, "-3": 31.38, "-4": 41.28, "-5": 50.81}, "formation_energy_with_fermi_level_in_mid_gap_eV": 2.81, "growth_for_these_energies": {"favours_the_defect": "most", "chemical_potentials_from_elements_at_0_K_eV": {"Sc": -0.91, "Be": -0.12}, "in_equilibrium_with": ["solid ScBe₁₃ from the Materials Project", "solid Sc₂O₃ from the Materials Project"]}, "unpaired_electrons": {"+1": 0, "0": 1, "-1": 2, "-2": 1, "-3": 0}, "capture_of_a_carrier": {"charge_before": 0, "captures": "hole", "zero_phonon_line_eV": 6.99, "relaxation_energy_eV": 1.15, "mean_phonon_energy_meV": 103, "huang_rhys_factor": 11.1, "classical_barrier_to_nonradiative_capture_eV": 7.45, "emission_peak_if_radiative_eV": 5.84, "emission_width_at_300_K_eV": 0.82}}, "bader_charges": {"method": "Bader's partition of r²SCAN's density in our DFT code, on VASP's structures and spins, in units of e. They are usually much smaller than formal charges.", "doubt": "For this defect, or for many in silicon, our DFT code warned of the partition, or left some electrons in basins without a nucleus. So all these charges may be far off.", "by_the_cell's_charge": {"+1": {"guest": 2.01, "atom_that_it_replaces": 1.76, "nearest_neighbours": [{"element": "O", "count": 4, "mean_charge": -1.61, "in_the_perfect_crystal": -1.76}]}, "0": {"guest": 1.53, "atom_that_it_replaces": 1.76, "nearest_neighbours": [{"element": "O", "count": 4, "mean_charge": -1.69, "in_the_perfect_crystal": -1.76}]}, "−1": {"guest": 1.11, "atom_that_it_replaces": 1.76, "nearest_neighbours": [{"element": "Be", "count": 1, "mean_charge": 1.74, "in_the_perfect_crystal": 1.76}, {"element": "O", "count": 5, "mean_charge": -1.76, "in_the_perfect_crystal": -1.76}]}, "−2": {"guest": 1.29, "atom_that_it_replaces": 1.76, "nearest_neighbours": [{"element": "Be", "count": 2, "mean_charge": 1.64, "in_the_perfect_crystal": 1.76}, {"element": "O", "count": 4, "mean_charge": -1.72, "in_the_perfect_crystal": -1.76}]}, "−3": {"guest": 1.38, "atom_that_it_replaces": 1.76, "nearest_neighbours": [{"element": "Be", "count": 2, "mean_charge": 1.64, "in_the_perfect_crystal": 1.76}, {"element": "O", "count": 4, "mean_charge": -1.71, "in_the_perfect_crystal": -1.76}]}}}, "second_code": {"method": "Our DFT code repeated the stable states in r²SCAN as single points on VASP's structures and spins, with its own PAW files and its own energies of the elements. It then searched each for a lower electronic state, with the spin free and the atoms held. The structures, the band edges, any change in a larger supercell and any hydrogen-like estimate are taken from the first calculation, so those aren't checked.", "levels_above_valence_band": {"(+1/0)": {"VASP_eV": 6.99, "dft_eV": 6.98, "difference_as_percent_of_the_gap": -0.1}, "(0/−1)": {"VASP_eV": 8.53, "dft_eV": 8.55, "difference_as_percent_of_the_gap": 0.2}, "(−1/−2)": {"VASP_eV": 8.8, "dft_eV": 8.78, "difference_as_percent_of_the_gap": -0.2}, "(−2/−3)": {"VASP_eV": 9.03, "dft_eV": 9.01, "difference_as_percent_of_the_gap": -0.2}}, "formation_energy_from_the_elements_in_mid_gap": {"VASP_eV": 2.21, "dft_eV": 2.02, "difference_as_percent": -8.5}, "search_by_charge": {"+1": "It found no state more than 0.05 eV lower.", "0": "It found no state more than 0.05 eV lower.", "−1": "It found no state more than 0.05 eV lower.", "−2": "It found no state more than 0.05 eV lower.", "−3": "It found no state more than 0.05 eV lower."}}, "g0w0": {"method": "Our DFT code ran G₀W₀ from r²SCAN, without spin–orbit coupling, on the host's own cell, with a k-mesh of 5×5×3, and on the defect's closed shells, with the supercell's 104 sites and one k-point. A closed shell's quasiparticle gives the level with the atoms held, and our own code corrects that for the cell's size, taking its charge as a point. VASP's energy of the relaxation that follows is added where an electron leaves, and subtracted where one arrives. A level that takes several electrons at once is the mean of its steps. These levels weren't converged in the cell's size or checked against measurements, and a d or f level can depend strongly on the functional from which G₀W₀ starts.", "host's_gap_eV": 11.27, "levels": {"(+1/0)": {"r²SCAN's_level_as_percent_of_HSE06's_gap": 73, "G₀W₀'s_level_above_its_valence_band_eV": 7.7, "as_percent_of_its_gap": 68, "steps": [{"from_charge": 1, "to_charge": 0, "G₀W₀'s_level_with_the_atoms_held_eV": 8.82, "r²SCAN's_relaxation_energy_eV": 1.1, "change_in_a_larger_supercell_eV": -0.01}]}, "(−2/−3)": {"r²SCAN's_level_as_percent_of_HSE06's_gap": 94, "G₀W₀'s_level_above_its_valence_band_eV": 9.96, "as_percent_of_its_gap": 88, "steps": [{"from_charge": -3, "to_charge": -2, "G₀W₀'s_level_with_the_atoms_held_eV": 8.38, "r²SCAN's_relaxation_energy_eV": 1.74, "change_in_a_larger_supercell_eV": -0.16}]}}}}, "HSE06": {"method": {"name": "HSE06 supercell at one k-point, with the atoms relaxed from where r²SCAN left them after a search in PBEsol, and corrected for its size, with r²SCAN's changes of energy in a larger supercell of 224 atoms", "program": "Our DFT code, after the semilocal runs in VASP 6.6.1, with our own scripts for the search, the relaxations and the size correction", "known_error": "As it's run here, 19 levels of single donors were 0.10 eV from measured ones on average, or 32% of their mean depth. It gave no value for 1 more, which may be the harder ones. The tests of the method as it's run here weren't blind: the calculation, and our rules for which values count, were refined after results on those cases had been seen, though nothing was fitted to them. With an earlier build of VASP, no larger supercell and the atoms held, a blind test missed our pass mark on 20 donors, whose depths were 0.13 eV from measured ones on average (59% of the mean depth)."}, "values": {"host_band_gap_eV": 9.56, "stable_charges": [1, 0, -1, -2, -3, -5], "transition_levels": [{"charges": "+1/0", "above_valence_band_eV": 6.8, "below_conduction_band_eV": 2.77}, {"charges": "0/-1", "above_valence_band_eV": 8.54, "below_conduction_band_eV": 1.02}, {"charges": "-1/-2", "above_valence_band_eV": 8.6, "below_conduction_band_eV": 0.97}, {"charges": "-2/-3", "above_valence_band_eV": 8.82, "below_conduction_band_eV": 0.74}, {"charges": "-3/-5", "above_valence_band_eV": 9.49, "below_conduction_band_eV": 0.07}], "capture_of_a_carrier": {"charge_before": 0, "captures": "hole", "zero_phonon_line_eV": 6.8, "relaxation_energy_eV": 1.12, "mean_phonon_energy_meV": 105, "huang_rhys_factor": 10.7, "classical_barrier_to_nonradiative_capture_eV": 7.16, "emission_peak_if_radiative_eV": 5.67, "emission_width_at_300_K_eV": 0.82}}}, "DD-RSH-CAM": {"method": {"name": "DD-RSH-CAM supercell at one k-point, with the atoms relaxed from where r²SCAN left them after a search in PBEsol, and corrected for its size, with r²SCAN's changes of energy in a larger supercell of 224 atoms", "program": "Our DFT code, after the semilocal runs in VASP 6.6.1, with our own scripts for the search, the relaxations and the size correction", "known_error": "As it's run here, 20 levels of single donors were 0.15 eV from measured ones on average, or 50% of their mean depth, and mostly too deep. The tests of the method as it's run here weren't blind: the calculation, and our rules for which values count, were refined after results on those cases had been seen, though nothing was fitted to them. With an earlier build of VASP, no larger supercell and the atoms held, a blind test missed our pass mark on 17 donors, whose depths were 0.19 eV from measured ones on average (79% of the mean depth)."}, "values": {"host_band_gap_eV": 11.66, "stable_charges": [1, 0, -2, -3, -5], "transition_levels": [{"charges": "+1/0", "above_valence_band_eV": 8.25, "below_conduction_band_eV": 3.42}, {"charges": "0/-2", "above_valence_band_eV": 10.1, "below_conduction_band_eV": 1.56}, {"charges": "-2/-3", "above_valence_band_eV": 10.33, "below_conduction_band_eV": 1.34}, {"charges": "-3/-5", "above_valence_band_eV": 10.86, "below_conduction_band_eV": 0.8}], "capture_of_a_carrier": {"charge_before": 0, "captures": "hole", "zero_phonon_line_eV": 8.25, "relaxation_energy_eV": 1.19, "mean_phonon_energy_meV": 106, "huang_rhys_factor": 11.2, "classical_barrier_to_nonradiative_capture_eV": 10.41, "emission_peak_if_radiative_eV": 7.05, "emission_width_at_300_K_eV": 0.85}}}}, "agreement": "The functionals r²SCAN, HSE06 and DD-RSH-CAM agree that this defect can turn positive (a donor level) or negative (an acceptor level), but not on its charges: in r²SCAN it is stable at a charge of +1, 0, −1, −2 and −3; in HSE06 at +1, 0, −1, −2, −3 and −5; in DD-RSH-CAM at +1, 0, −2, −3 and −5. A level counts here however deep it is, and needn't dope the crystal. Of the levels that can be compared, (−3/−5) differs most: HSE06 and DD-RSH-CAM put it 99% and 93% of the way up their gaps, and differ by 6% of the gap. These results aren't independent: the hybrids start from r²SCAN's structures and spins, or from each other's, and try no other charge, and r²SCAN takes HSE06's band edges.", "formation_energy_from_the_elements_in_mid_gap": {"about": "The guest comes from its element at 0 K, and any atom that it replaces returns to its own, so no compound limits their chemical potentials. The Fermi level is in the middle of HSE06's gap, and each method has its own lowest charge there. The elements have r²SCAN's structures and magnetic orders in each method, but for weak moments and moves worth under 0.05 eV, and any change that r²SCAN found in a larger supercell is added in each. Unless it's noted otherwise, the r²SCAN and rev-vdW-DF2 values are VASP's, shifted by our DFT code's difference from it on single points in r²SCAN. The HSE06 value comes from the same code and supercells as its levels, with no dispersion forces. The rev-vdW-DF2 value comes from single points in VASP on r²SCAN's structures and spins, at each charge within 0.5 eV of the lowest in r²SCAN. HSE06's and rev-vdW-DF2's formation energies haven't been checked against measurements. HSE06's value rests on elemental Sc, and a hybrid is poorly suited to a metal with partly filled d bands.", "r²SCAN": {"program": "VASP, shifted towards our DFT code", "charge": 1, "energy_eV": 2.02}, "HSE06": {"program": "our DFT code", "charge": 1, "energy_eV": 1.94, "by_charge_with_fermi_level_at_valence_band_top_eV": {"+1": -2.84, "0": 3.95, "−1": 12.49, "−2": 21.09, "−3": 29.92, "−5": 48.91}}, "rev-vdW-DF2": {"program": "VASP, shifted towards our DFT code", "charge": 1, "energy_eV": 2.24}, "agreement": {"on_the_sign": "they agree", "spread_eV": 0.3, "spread_as_percent_of_the_mean_size": 15}}, "explaining_quantities": {"about": "These are for the first supercell, and the charges that came out stable, except those whose energy is only an estimate. Each functional relaxes from the last one's structure, and stops once it's predicted to gain under 8 meV more (16 in r²SCAN, after its first step), so distances may be a few hundredths of an Å off its own minimum, or still the last one's. One k-point can split bonds that should be equal, by as much as 6% for a soft centre in a narrow gap, and so a splitting of that size doesn't show a real distortion. A guest's move off its site may be false too. Orbitals are Kohn–Sham ones at the supercell's one k-point, which misses the band edges, and count from that functional's own valence-band top with no correction for the cell's charge, so they aren't transition levels. The nearest atoms needn't all be bonded.", "host_band_edges_on_r²SCAN's_structure_with_the_mean_potentials_aligned": {"r²SCAN": {"valence_band_top_eV": 0.0, "conduction_band_bottom_eV": 8.57}, "HSE06": {"valence_band_top_eV": -0.89, "conduction_band_bottom_eV": 8.67}}, "host_static_permittivity_in_r²SCAN_principal_values": [6.7, 6.7, 7.5], "r²SCAN": {"moments_and_shares": "within VASP's atomic spheres", "nearest_atoms_of_the_replaced_atom_Å": {"O": [1.64, 1.64, 1.64, 1.65]}, "by_charge": {"+1": {"nearest_atoms_Å": {"O": [1.92, 1.92, 1.92, 1.97]}, "guest_off_its_site_Å": 0.12, "largest_move_of_a_host_atom_Å": 0.31, "the_cell's_moment_μB": 0, "highest_filled_orbital": {"eV": -0.24, "percent_on_the_guest": 0}, "lowest_empty_orbital": {"eV": 6.1, "percent_on_the_guest": 88}}, "0": {"nearest_atoms_Å": {"O": [1.95, 1.99, 2.0, 2.1, 2.4]}, "guest_off_its_site_Å": 0.22, "largest_move_of_a_host_atom_Å": 0.42, "the_cell's_moment_μB": 1, "moment_on_the_guest_μB": 0.76, "highest_filled_orbital": {"eV": 6.66, "percent_on_the_guest": 87}, "lowest_empty_orbital": {"eV": 7.43, "percent_on_the_guest": 87}}, "-1": {"nearest_atoms_Å": {"O": [2.02, 2.03, 2.04, 2.18, 2.39], "Be": [2.43, 2.48]}, "guest_off_its_site_Å": 0.33, "largest_move_of_a_host_atom_Å": 0.49, "the_cell's_moment_μB": 2, "moment_on_the_guest_μB": 1.21, "highest_filled_orbital": {"eV": 7.27, "percent_on_the_guest": 81}, "lowest_empty_orbital": {"eV": 8.73, "percent_on_the_guest": 45}}, "-2": {"nearest_atoms_Å": {"O": [2.0, 2.01, 2.02, 2.21, 2.47], "Be": [2.27, 2.36]}, "guest_off_its_site_Å": 0.48, "largest_move_of_a_host_atom_Å": 0.72, "the_cell's_moment_μB": 1, "moment_on_the_guest_μB": 0.61, "highest_filled_orbital": {"eV": 6.64, "percent_on_the_guest": 73}, "lowest_empty_orbital": {"eV": 8.35, "percent_on_the_guest": 72}}, "-3": {"nearest_atoms_Å": {"O": [1.98, 2.02, 2.02, 2.22], "Be": [2.21, 2.41, 2.44]}, "guest_off_its_site_Å": 0.49, "largest_move_of_a_host_atom_Å": 0.79, "the_cell's_moment_μB": 0, "highest_filled_orbital": {"eV": 6.01, "percent_on_the_guest": 42}, "lowest_empty_orbital": {"eV": 8.19, "percent_on_the_guest": 75}}}}, "HSE06": {"moments_and_shares": "Hirshfeld's and Voronoi's, in our DFT code", "nearest_atoms_of_the_replaced_atom_Å": {"O": [1.64, 1.64, 1.64, 1.65]}, "by_charge": {"+1": {"nearest_atoms_Å": {"O": [1.9, 1.91, 1.91, 1.95]}, "guest_off_its_site_Å": 0.12, "largest_move_of_a_host_atom_Å": 0.3, "the_cell's_moment_μB": 0, "highest_filled_orbital": {"eV": -0.27, "percent_on_the_guest": 0}, "lowest_empty_orbital": {"eV": 7.58, "percent_on_the_guest": 70}}, "0": {"nearest_atoms_Å": {"O": [1.94, 1.98, 1.99, 2.08, 2.41]}, "guest_off_its_site_Å": 0.21, "largest_move_of_a_host_atom_Å": 0.41, "the_cell's_moment_μB": 1, "moment_on_the_guest_μB": 0.7, "highest_filled_orbital": {"eV": 6.71, "percent_on_the_guest": 69}, "lowest_empty_orbital": {"eV": 8.99, "percent_on_the_guest": 59}}, "-1": {"nearest_atoms_Å": {"O": [2.01, 2.02, 2.04, 2.19, 2.37], "Be": [2.43, 2.46, 2.51]}, "guest_off_its_site_Å": 0.35, "largest_move_of_a_host_atom_Å": 0.48, "the_cell's_moment_μB": 2, "moment_on_the_guest_μB": 1.13, "highest_filled_orbital": {"eV": 7.65, "percent_on_the_guest": 56}, "lowest_empty_orbital": {"eV": 9.86, "percent_on_the_guest": 9}}, "-2": {"nearest_atoms_Å": {"O": [2.0, 2.0, 2.01, 2.22, 2.47], "Be": [2.28, 2.35]}, "guest_off_its_site_Å": 0.48, "largest_move_of_a_host_atom_Å": 0.73, "the_cell's_moment_μB": 1, "moment_on_the_guest_μB": 0.59, "highest_filled_orbital": {"eV": 6.96, "percent_on_the_guest": 55}, "lowest_empty_orbital": {"eV": 9.63, "percent_on_the_guest": 40}}, "-3": {"nearest_atoms_Å": {"O": [1.97, 2.01, 2.01, 2.21], "Be": [2.22, 2.41, 2.44]}, "guest_off_its_site_Å": 0.48, "largest_move_of_a_host_atom_Å": 0.8, "the_cell's_moment_μB": 0, "highest_filled_orbital": {"eV": 6.33, "percent_on_the_guest": 26}, "lowest_empty_orbital": {"eV": 9.4, "percent_on_the_guest": 48}}, "-5": {"nearest_atoms_Å": {"O": [1.99, 1.99, 1.99, 2.19], "Be": [2.3, 2.31, 2.31]}, "guest_off_its_site_Å": 0.36, "largest_move_of_a_host_atom_Å": 0.85, "the_cell's_moment_μB": 0, "highest_filled_orbital": {"eV": 6.0, "percent_on_the_guest": 16}, "lowest_empty_orbital": {"eV": 10.02, "percent_on_the_guest": 24}}}}, "DD-RSH-CAM": {"moments_and_shares": "Hirshfeld's and Voronoi's, in our DFT code", "nearest_atoms_of_the_replaced_atom_Å": {"O": [1.64, 1.64, 1.64, 1.65]}, "by_charge": {"+1": {"nearest_atoms_Å": {"O": [1.9, 1.91, 1.91, 1.95]}, "guest_off_its_site_Å": 0.12, "largest_move_of_a_host_atom_Å": 0.3, "the_cell's_moment_μB": 0, "highest_filled_orbital": {"eV": -0.29, "percent_on_the_guest": 0}, "lowest_empty_orbital": {"eV": 10.22, "percent_on_the_guest": 66}}, "0": {"nearest_atoms_Å": {"O": [1.95, 1.98, 2.0, 2.09, 2.42]}, "guest_off_its_site_Å": 0.2, "largest_move_of_a_host_atom_Å": 0.41, "the_cell's_moment_μB": 1, "moment_on_the_guest_μB": 0.72, "highest_filled_orbital": {"eV": 6.99, "percent_on_the_guest": 72}, "lowest_empty_orbital": {"eV": 11.63, "percent_on_the_guest": 53}}, "-2": {"nearest_atoms_Å": {"O": [1.99, 2.0, 2.01, 2.23, 2.49], "Be": [2.29, 2.35]}, "guest_off_its_site_Å": 0.48, "largest_move_of_a_host_atom_Å": 0.73, "the_cell's_moment_μB": 1, "moment_on_the_guest_μB": 0.62, "highest_filled_orbital": {"eV": 7.4, "percent_on_the_guest": 58}, "lowest_empty_orbital": {"eV": 12.02, "percent_on_the_guest": 30}}, "-3": {"nearest_atoms_Å": {"O": [1.96, 2.01, 2.01, 2.21], "Be": [2.23, 2.43]}, "guest_off_its_site_Å": 0.48, "largest_move_of_a_host_atom_Å": 0.8, "the_cell's_moment_μB": 0, "highest_filled_orbital": {"eV": 7.03, "percent_on_the_guest": 26}, "lowest_empty_orbital": {"eV": 11.77, "percent_on_the_guest": 42}}, "-5": {"nearest_atoms_Å": {"O": [1.98, 1.98, 1.99, 2.2], "Be": [2.32, 2.33, 2.33]}, "guest_off_its_site_Å": 0.37, "largest_move_of_a_host_atom_Å": 0.85, "the_cell's_moment_μB": 0, "highest_filled_orbital": {"eV": 6.58, "percent_on_the_guest": 15}, "lowest_empty_orbital": {"eV": 12.21, "percent_on_the_guest": 2}}}}}, "structure": {"host": {"relaxed_in": "r²SCAN", "relaxed_by": "our DFT code", "cell": {"a": 2.691, "c": 4.371}, "sites": [["Be", "2b", "1/3", "2/3", 0], ["O", "2b", "1/3", "2/3", 0.3777]], "starting_structure": "a measured one from the Crystallography Open Database"}, "defect_in_r²SCAN": {"supercell_vectors_Å": [[6.727, 6.991, 0.0], [-2.691, 9.321, 0.0], [4.036, 2.33, 8.741]], "the_16_nearest_atoms_from_the_guest_by_charge_Å": {"+1": [["O", -1.61, -0.92, -0.5], ["O", 1.61, -0.92, -0.5], ["O", 0.0, 1.86, -0.5], ["O", 0.0, 0.01, 1.97], ["O", 0.0, 0.01, -2.48], ["Be", -1.43, -0.82, -2.14], ["Be", 1.44, -0.83, -2.14], ["Be", 0.0, 1.66, -2.14], ["Be", 1.41, -2.42, 0.12], ["Be", -2.8, 0.0, 0.12], ["Be", -1.42, -2.42, 0.12], ["Be", 1.4, 2.43, 0.12], ["Be", 2.81, -0.02, 0.12], ["Be", -1.38, 2.45, 0.12], ["Be", -1.39, -0.79, 2.37], ["Be", 1.39, -0.8, 2.38]], "0": [["O", -1.66, -0.93, -0.43], ["O", 1.72, -0.9, -0.43], ["O", 0.06, 1.96, -0.42], ["O", 0.03, 0.03, 2.1], ["O", 0.04, 0.04, -2.4], ["Be", -1.41, -0.8, -2.03], ["Be", 1.49, -0.8, -2.02], ["Be", 0.04, 1.71, -2.01], ["Be", 1.45, -2.34, 0.21], ["Be", -1.4, -2.37, 0.21], ["Be", -2.76, 0.02, 0.21], ["Be", -1.3, 2.47, 0.21], ["Be", 1.42, 2.46, 0.21], ["Be", 2.84, 0.01, 0.21], ["Be", -1.32, -0.74, 2.46], ["Be", 1.39, -0.75, 2.44]], "-1": [["O", -1.72, -1.01, -0.32], ["O", 1.72, -1.03, -0.29], ["O", -0.02, 2.02, -0.26], ["O", -0.01, -0.01, 2.18], ["O", -0.05, -0.07, -2.39], ["Be", 0.0, 1.6, -1.82], ["Be", 1.41, -0.82, -1.86], ["Be", -1.45, -0.85, -1.89], ["Be", 1.36, 2.41, 0.33], ["Be", 2.77, -0.07, 0.33], ["Be", -2.78, -0.04, 0.32], ["Be", 1.4, -2.42, 0.33], ["Be", -1.38, 2.44, 0.34], ["Be", -1.44, -2.4, 0.32], ["Be", -0.01, 1.53, 2.53], ["Be", 1.32, -0.79, 2.53]], "-2": [["O", 1.71, -1.05, 0.01], ["O", -1.8, -0.89, -0.19], ["O", -0.18, 2.0, -0.13], ["O", -0.1, 0.03, 2.21], ["Be", 1.44, -0.77, -1.58], ["Be", -0.06, 1.58, -1.75], ["O", -0.56, 0.17, -2.4], ["Be", -1.65, -0.77, -1.82], ["Be", 1.21, 2.43, 0.47], ["Be", 2.72, -0.02, 0.53], ["Be", 1.98, 1.2, -1.53], ["Be", 1.31, -2.43, 0.51], ["Be", -1.55, -2.32, 0.44], ["Be", -2.9, 0.03, 0.44], ["Be", -1.51, 2.47, 0.46], ["O", 2.54, 1.54, 0.01]], "-3": [["O", 1.71, -1.0, 0.06], ["O", -0.21, 2.0, -0.12], ["O", -1.85, -0.81, -0.12], ["Be", 1.34, -0.79, -1.58], ["O", -0.11, 0.07, 2.21], ["Be", -1.45, -0.74, -1.77], ["Be", -0.12, 1.66, -1.78], ["O", -0.65, 0.37, -2.51], ["Be", 1.93, 1.2, -1.52], ["Be", -0.1, -2.3, -1.53], ["Be", 1.19, 2.46, 0.46], ["Be", 1.3, -2.39, 0.54], ["Be", 2.72, 0.03, 0.54], ["Be", -1.57, -2.26, 0.46], ["O", 2.52, 1.58, 0.0], ["O", -0.15, -2.97, 0.0]]}}}, "notes": {"on all the methods": ["Charges from +1 to −5 were calculated, in a supercell of 104 atoms whose images lie 9.7 Å apart. There, at one mean-value k-point, away from Γ, VASP relaxed 101 defect structures with PBEsol, and then, with r²SCAN, the best at each charge that the defect held. A relaxation stops, often at its first step in the second functional, once it is predicted to gain under 4 meV more in the first or 8 meV in the second (16 after its first step), and that gain is counted. One that runs out of steps may have up to 50 meV left. The size correction (after Kumagai and Oba) uses a static permittivity of 6.7 to 7.5 by axis. Of the structures in PBEsol, 68 began from random distortions, at charges of +1, 0, −1, −2, −3, −4 and −5. Where PBEsol left other forms near the best there, the lowest few were relaxed in r²SCAN too. Last, four in PBEsol began from the best structure of a nearby charge. That stage found no clearly lower state that is counted.", "Only the nearest neighbours are listed, so longer bonds may be left out.", "Every value leaves out spin–orbit coupling, which in r²SCAN hardly changes the host's gap.", "The host was relaxed with its symmetry kept. On a coarser k-mesh that both codes took, VASP's gap with the supercell's PAW files differs from our DFT code's in HSE06 by +0.000 eV (+0.0%), and in DD-RSH-CAM by −0.006 eV (−0.1%).", "DD-RSH-CAM's share of exact exchange comes from the electronic permittivity in r²SCAN, and wasn't made self-consistent. Fitted to the screening in the random-phase approximation on r²SCAN's bands, its inverse range is 1.55 Å⁻¹.", "The search can still miss a lower structure. In 91 settled defects of a random sample, twelve further random starting structures at each charge that they held lowered the least energy at some Fermi level by over 0.1 eV in 11, in r²SCAN's first supercell. The median of those falls was 0.4 eV (17% of the gap), and the largest 1.9 eV. Counting unstable charges too, 27 of 424 states fell by over 0.1 eV. This record's values include no such further random structures.", "To scale any error here, 0.1 eV is 1% of this crystal's gap in HSE06. The tests and other runs of ours that the methods' notes cite mostly used earlier builds of the programs."], "on r²SCAN": ["Aligned by the mean electrostatic potential, HSE06's valence-band top lies 0.89 eV below r²SCAN's, and its conduction-band bottom 0.10 eV above r²SCAN's, whose gap is 8.57 eV with the supercell's settings. Unless it is said below, a deep level stays put while those edges move, so its depth changes by that edge's shift.", "With r²SCAN, VASP also relaxed the states that are stable or nearly so in a larger supercell, of 224 atoms whose images lie 12.5 Å apart, and corrected them likewise. That changed their energies by −0.09 eV at +1, −0.10 eV at 0, −0.19 eV at −1, −0.19 eV at −2, −0.34 eV at −3 and −0.28 eV at −5. The results include those changes, while the structures and the relaxation that follows a capture are the first cell's. Any other charge takes the change of the nearest one that was repeated. Counting from the valence-band top, the first cell alone gave (+1/0) at 7.00 eV; (0/−1) at 8.62 eV; (−1/−2) at 8.80 eV; (−2/−3) at 9.18 eV. A still larger cell might move (−2/−3) by up to as much again, either way.", "At a charge of +1, it has 4 O at 1.92 to 1.97 Å, where Be had 4 O at 1.64 Å. At a charge of 0, with one unpaired electron and 92% of the atoms' spin on one Sc, it has 4 O at 1.95 to 2.10 Å, where Be had 4 O at 1.64 Å. At a charge of −1, with two unpaired electrons and 82% of the atoms' spin on one Sc, it has 5 O at 2.02 to 2.39 Å and 1 Be at 2.43 Å, where Be had 4 O at 1.64 Å, and lies 0.3 Å off the site. At a charge of −2, with one unpaired electron and 75% of the atoms' spin on one Sc, it has 4 O at 2.00 to 2.21 Å and 2 Be at 2.27 to 2.36 Å, where Be had 4 O at 1.64 Å, and lies 0.5 Å off the site, and one Be atom has moved 0.7 Å towards the defect's site. At a charge of −3, it has 4 O at 1.98 to 2.22 Å and 2 Be at 2.21 to 2.41 Å, where Be had 4 O at 1.64 Å, and lies 0.5 Å off the site, and 2 Be atoms have moved 0.8 Å towards the defect's site.", "At a charge of −5 it or the atoms near it can rearrange, but the best such structure that was found misses being stable by 0.31 eV where it comes nearest: it has 4 O at 2.00 to 2.20 Å and 3 Be at 2.30 Å, where Be had 4 O at 1.64 Å, and lies 0.4 Å off the site, and 3 Be atoms have moved 0.8 Å towards the defect's site.", "At a charge of 0 the defect can capture a hole from the valence-band top, which frees 6.99 eV. The atoms then move, by 1.1 amu^½ Å in mass-weighted distance, and give 1.15 eV to phonons, so the emission peaks at 5.84 eV. Of that relaxation, 0.43 eV is the correction for the cell's size, mostly for the ions' polarisation beyond it. The motion and its forces are only those within the cell. By the forces that set off that motion, the phonons' mean energy is 103 meV, and so the Huang–Rhys factor is 11. That makes the band 0.81 eV wide at half its height in the cold, and 0.82 eV at 300 K. The two states' parabolas cross 7.4 eV up, which is the classical barrier to capture without light. Any error in HSE06's gap passes into these energies. Stiff modes rule the phonons' mean energy, so the Huang–Rhys factor is a lower bound. The hole is taken from its band's edge, though by this method it first traps itself in this crystal, by 0.62 eV, which would lower the zero-phonon line by as much. In our tests of an earlier version of this method in GaN, emission peaks were 0.15 to 0.9 eV too low, or 4 to 26% of its gap.", "Where Sc has a partly filled d or f shell, its levels are less sure, since r²SCAN misplaces such a shell.", "O₂ is taken as no richer than at 1000 K and 1 bar, and all else is at 0 K. With the Fermi level less than 1.97 eV above the valence-band top its energy is below zero, so it would form until it had pushed the Fermi level back.", "The supercell's shape and volume were held, and the strain around this Sc reaches its images, so the formation energies may be too high or too low.", "The size correction reaches 5.7 eV in the first supercell, so the energy at a charge of −3, −4 and −5 is less sure. The charge −2 is stable by only 0.11 eV, which is within this method's error, so it may not be stable at all. HSE06 often makes so wide a gap too narrow, by a few tenths of an eV or, in the widest, by over 2 eV, so levels may lie further from one edge or both than is given, and one just inside the true gap may be missed. The edges' error also passes into the formation energies of charged states, and of those with a shallow or localised carrier.", "The chemical potentials rest on energies at 0 K in r²SCAN, by our DFT code, of the elements, the host and any competing phases, each relaxed within its symmetry and searched for lower magnetic states in small cells. Those phases were picked from lists of known and predicted crystals by earlier calculations and learned potentials' estimates, so one may have been missed. Unmeasured cells that seem to be only the host with a little of the guest weren't counted."], "on HSE06": ["Our DFT code then relaxed the perfect cell and seven of the defect's structures in HSE06, on the same lattice. The perfect cell's atoms hardly moved. The valence-band top and the gap of 9.56 eV are HSE06's by our DFT code for the crystal's own cell, whose atoms were relaxed likewise, but on a k-mesh and with its symmetry kept. That hardly changed the gap.", "At each structure's end our DFT code searched for a lower electronic state, with the net spin free. The atoms were held in that search, so it can miss a state that is lower only once they have moved. For the states that count it found none more than 0.03 eV lower.", "With r²SCAN, VASP also relaxed the states that are stable or nearly so in a larger supercell, of 224 atoms whose images lie 12.5 Å apart, and corrected them likewise. That changed their energies by −0.09 eV at +1, −0.10 eV at 0, −0.19 eV at −1, −0.19 eV at −2, −0.34 eV at −3 and −0.28 eV at −5. HSE06 wasn't run in that cell, and its energies at those charges are given the same changes. A still larger cell might move a level by up to as much again, either way. Any other charge takes the change of the nearest one that was repeated.", "As the Fermi level rises through the gap, the defect's charge goes from +1 to 0, then −1, then −2, then −3, then −5. (+1/0) lies 6.80 eV above the valence-band top and 2.77 eV below the conduction-band bottom. (0/−1) lies 8.54 eV above the valence-band top and 1.02 eV below the conduction-band bottom. (−1/−2) lies 8.60 eV above the valence-band top and 0.97 eV below the conduction-band bottom. (−2/−3) lies 8.82 eV above the valence-band top and 0.74 eV below the conduction-band bottom. (−3/−5) lies 9.49 eV above the valence-band top and 0.07 eV below the conduction-band bottom. It takes more than one electron at once (negative U), and there the charge −4 lies 0.26 eV higher.", "Counting from the valence-band top, the study from r²SCAN's energies, in the same gap, has (+1/0) at 6.99 eV; (0/−1) at 8.53 eV; (−1/−2) at 8.80 eV; (−2/−3) at 9.03 eV.", "At a charge of +1, it has 4 O at 1.90 to 1.95 Å, where Be had 4 O at 1.64 Å. At a charge of 0, with one unpaired electron and 70% of the atoms' spin on one Sc, it has 4 O at 1.94 to 2.08 Å, where Be had 4 O at 1.64 Å. At a charge of −1, with two unpaired electrons and 56% of the atoms' spin on one Sc, it has 5 O at 2.01 to 2.37 Å and 1 Be at 2.43 Å, where Be had 4 O at 1.64 Å, and lies 0.3 Å off the site. At a charge of −2, with one unpaired electron and 59% of the atoms' spin on one Sc, it has 4 O at 2.00 to 2.22 Å and 2 Be at 2.28 to 2.35 Å, where Be had 4 O at 1.64 Å, and lies 0.5 Å off the site, and one Be atom has moved 0.7 Å towards the defect's site. At a charge of −3, it has 4 O at 1.97 to 2.21 Å and 1 Be at 2.22 Å, where Be had 4 O at 1.64 Å, and lies 0.5 Å off the site, and 2 Be atoms have moved 0.8 Å towards the defect's site.", "The defect's own relaxation in HSE06 gained 0.02 eV at +1, 0.01 eV at 0, 0.01 eV at −1, 0.01 eV at −2, 0.01 eV at −3, 0.03 eV at −4 and 0.02 eV at −5.", "At a charge of 0 the defect can capture a hole from the valence-band top, which frees 6.80 eV. The atoms then move, by 1.0 amu^½ Å in mass-weighted distance, and give 1.12 eV to phonons, so the emission peaks at 5.67 eV. Of that relaxation, 0.43 eV is the correction for the cell's size, mostly for the ions' polarisation beyond it. The motion and its forces are only those within the cell. By the forces that set off that motion, the phonons' mean energy is 105 meV, and so the Huang–Rhys factor is 11. That makes the band 0.81 eV wide at half its height in the cold, and 0.82 eV at 300 K. The two states' parabolas cross 7.2 eV up, which is the classical barrier to capture without light. Any error in HSE06's gap passes into these energies. Stiff modes rule the phonons' mean energy, so the Huang–Rhys factor is a lower bound. This hybrid's light, as it's calculated here, wasn't checked against measurement.", "Where Sc has a partly filled d or f shell, its levels are less sure, since its starting structures and spins come from semilocal functionals, and a hybrid too can misplace such a shell. That near the conduction-band bottom, and at so high a charge, (−3/−5) may not lie in the gap at all, given the error of the correction for the cell's size. At a charge of −5 the correction for the cell's size is 5.9 eV. It takes the charge as a point, and hasn't been tested here at so high a charge, so what rests on that state is less sure than usual.", "The charges −1 and −2 are stable by 0.11 eV at most, which is within this method's error, so they may not all be stable. HSE06 often makes so wide a gap too narrow, by a few tenths of an eV or, in the widest, by over 2 eV, so levels may lie further from one edge or both than is given, and one just inside the true gap may be missed."], "on DD-RSH-CAM": ["Our DFT code then relaxed the perfect cell and seven of the defect's structures in DD-RSH-CAM, on the same lattice. The perfect cell's atoms hardly moved. The valence-band top and the gap of 11.66 eV are DD-RSH-CAM's by our DFT code for the crystal's own cell, whose atoms were relaxed likewise, but on a k-mesh and with its symmetry kept. That narrowed the gap by 0.01 eV. DD-RSH-CAM's share of exact exchange falls from 100% at short range to 34% at long range, which is the inverse of the crystal's electronic permittivity, and is half way between at 0.3 Å.", "At each structure's end our DFT code searched for a lower electronic state, with the net spin free. The atoms were held in that search, so it can miss a state that is lower only once they have moved. For the states that count it found none more than 0.03 eV lower.", "With r²SCAN, VASP also relaxed the states that are stable or nearly so in a larger supercell, of 224 atoms whose images lie 12.5 Å apart, and corrected them likewise. That changed their energies by −0.09 eV at +1, −0.10 eV at 0, −0.19 eV at −1, −0.19 eV at −2, −0.34 eV at −3 and −0.28 eV at −5. DD-RSH-CAM wasn't run in that cell, and its energies at those charges are given the same changes. A still larger cell might move a level by up to as much again, either way. Any other charge takes the change of the nearest one that was repeated.", "As the Fermi level rises through the gap, the defect's charge goes from +1 to 0, then −2, then −3, then −5. (+1/0) lies 8.25 eV above the valence-band top and 3.42 eV below the conduction-band bottom. (0/−2) lies 10.10 eV above the valence-band top and 1.56 eV below the conduction-band bottom. It takes more than one electron at once (negative U), and there the charge −1 lies 0.14 eV higher. (−2/−3) lies 10.33 eV above the valence-band top and 1.34 eV below the conduction-band bottom. (−3/−5) lies 10.86 eV above the valence-band top and 0.80 eV below the conduction-band bottom. It takes more than one electron at once (negative U), and there the charge −4 lies 0.27 eV higher.", "Counting from the valence-band top, the study from r²SCAN's energies, in HSE06's gap of 9.6 eV, has (+1/0) at 6.99 eV; (0/−1) at 8.53 eV; (−1/−2) at 8.80 eV; (−2/−3) at 9.03 eV. That puts (+1/0) 2.58 eV, (0/−1) 1.04 eV, (−1/−2) 0.76 eV and (−2/−3) 0.54 eV below HSE06's conduction-band bottom.", "At a charge of +1, it has 4 O at 1.90 to 1.95 Å, where Be had 4 O at 1.64 Å. At a charge of 0, with one unpaired electron and 73% of the atoms' spin on one Sc, it has 4 O at 1.95 to 2.09 Å, where Be had 4 O at 1.64 Å. At a charge of −2, with one unpaired electron and 60% of the atoms' spin on one Sc, it has 4 O at 1.99 to 2.23 Å and 2 Be at 2.29 to 2.35 Å, where Be had 4 O at 1.64 Å, and lies 0.5 Å off the site, and one Be atom has moved 0.7 Å towards the defect's site. At a charge of −3, it has 4 O at 1.96 to 2.21 Å and 1 Be at 2.23 Å, where Be had 4 O at 1.64 Å, and lies 0.5 Å off the site, and 2 Be atoms have moved 0.8 Å towards the defect's site. At a charge of −5, it has 4 O at 1.98 to 2.20 Å and 3 Be at 2.32 Å, where Be had 4 O at 1.64 Å, and lies 0.4 Å off the site, and 3 Be atoms have moved 0.8 Å towards the defect's site.", "The defect's own relaxation in DD-RSH-CAM gained 0.03 eV at +1, 0.01 eV at 0, 0.02 eV at −1, 0.05 eV at −2, 0.05 eV at −3, 0.11 eV at −4 and 0.09 eV at −5.", "At a charge of 0 the defect can capture a hole from the valence-band top, which frees 8.25 eV. The atoms then move, by 1.0 amu^½ Å in mass-weighted distance, and give 1.19 eV to phonons, so the emission peaks at 7.05 eV. Of that relaxation, 0.44 eV is the correction for the cell's size, mostly for the ions' polarisation beyond it. The motion and its forces are only those within the cell. By the forces that set off that motion, the phonons' mean energy is 106 meV, and so the Huang–Rhys factor is 11. That makes the band 0.84 eV wide at half its height in the cold, and 0.85 eV at 300 K. The two states' parabolas cross 10.4 eV up, which is the classical barrier to capture without light. Any error in DD-RSH-CAM's gap passes into these energies. Stiff modes rule the phonons' mean energy, so the Huang–Rhys factor is a lower bound. This hybrid's light, as it's calculated here, wasn't checked against measurement.", "Where Sc has a partly filled d or f shell, its levels are less sure, since its starting structures and spins come from semilocal functionals, and a hybrid too can misplace such a shell. At a charge of −5 the correction for the cell's size is 5.8 eV. It takes the charge as a point, and hasn't been tested here at so high a charge, so what rests on that state is less sure than usual.", "In our tests on oxides of Zn, Cd or main-group metals, DD-RSH-CAM's gap was usually wider than the measured one, in nine of them by 0.7 eV on average. So this gap may be too wide, and levels may lie nearer one edge or both than is given."]}, "run_times": ["HSE06 single point, with a search for lower states, in our DFT code, 2 runs (104 atoms): 60 to 123 s each on 8 vCPUs (AMD EPYC).", "HSE06 relaxation, with a search for lower states, in our DFT code, 8 runs (104 atoms): 61 to 1,038 s each on 8 vCPUs (AMD EPYC, Intel Xeon).", "HSE06 band edges of the host in our DFT code, 2 runs (4 atoms): 5 to 6 s each on 16 vCPUs (AMD EPYC).", "HSE06 relaxation of the host's own cell in our DFT code (4 atoms): 7 s on 8 vCPUs (AMD EPYC).", "DD-RSH-CAM single point, with a search for lower states, in our DFT code, 2 runs (104 atoms): 230 to 280 s each on 8 vCPUs (AMD EPYC, Intel Xeon).", "DD-RSH-CAM relaxation, with a search for lower states, in our DFT code, 8 runs (104 atoms): 119 to 3,691 s each on 8 vCPUs (AMD EPYC, Intel Xeon).", "DD-RSH-CAM band edges of the host in our DFT code (4 atoms): 6 s on 16 vCPUs (AMD EPYC).", "DD-RSH-CAM relaxation of the host's own cell in our DFT code (4 atoms): 14 s on 8 vCPUs (AMD EPYC).", "DD-RSH-CAM band edges of the host in our DFT code (4 atoms): 28 s on 8 vCPUs (Intel Xeon).", "HSE06 single point of a reference in our DFT code, 2 runs (2 atoms): 10 to 34 s each on 8 vCPUs (AMD EPYC).", "r²SCAN single point, with a search for lower states, in our DFT code, 6 runs (104 atoms): 47 to 129 s each on 8 vCPUs (AMD EPYC, Intel Xeon).", "r²SCAN single point of a reference in our DFT code, 2 runs (2 atoms): 3 to 11 s each on 8 vCPUs (AMD EPYC).", "G₀W₀ of the host in our DFT code (4 atoms): 12 s on 16 vCPUs (Intel Xeon).", "G₀W₀ of a doped supercell in our DFT code, 2 runs (104 atoms): 43 to 61 s each on 16 vCPUs (Intel Xeon)."]}